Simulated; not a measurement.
{"formula": "V2O2(AsO4)", "space_group": "P2_12_12_1", "property": "Bader charges", "method": {"name": "r²SCAN+U (U = 1 eV on V), with Bader's analysis of the density", "program": "our DFT code", "known_error": "In our tests on over 100 crystals, our DFT code's and VASP's mean charges of an element differed by 0.01 e in the median, and by about 0.3 e at most, in perchlorates, where our DFT code's match a calculation with all the electrons."}, "notes": ["Sites are numbered by element in the order of the structure's list, and are given only where an element's atoms differ by 0.05 e or more.", "A Bader charge is not an oxidation state: in a salt it's usually smaller, and in an alloy it also counts how the atoms share the space.", "Our own script averages the atoms' charges, and gives any maximum of the density on a bond between two like atoms of a non-metal or metalloid to those atoms.", "The remaining notes are on the crystal's structure and ground state.", "In our tests on oxides, the gap in r²SCAN with a U missed measured ones by 0.5 eV on average, and was about as often too wide as too narrow.", "r²SCAN+U can choose the wrong magnetic order, or give one to a crystal that really has none."], "caution": "The crystal's structure or ground state is in some doubt; see the notes after the results.", "values": {"mean_charges_e": {"V": 2.1, "As": 2.86, "O": -1.18}, "charges_of_unlike_sites_e": {"V1": 2.03, "V2": 2.16, "O1": -1.17, "O2": -1.19, "O3": -0.96, "O4": -1.25, "O5": -1.24, "O6": -1.25}, "mean_basin_volumes_Å3": {"V": 7.5, "As": 7.5, "O": 12.8}}, "structure": {"cell": {"a": 4.758, "b": 8.849, "c": 9.468}, "sites": [["V", "4a", 0.1021, 0.1668, 0.3929], ["V", "4a", 0.1156, 0.5079, 0.4044], ["As", "4a", 0.1118, 0.1593, 0.8085], ["O", "4a", 0.0828, 0.1557, 0.9838], ["O", "4a", 0.0868, 0.8376, 0.0177], ["O", "4a", 0.1052, 0.5147, 0.0064], ["O", "4a", 0.2071, 0.6626, 0.7727], ["O", "4a", 0.214, 0.6779, 0.2646], ["O", "4a", 0.2158, 0.9989, 0.2519]], "relaxed_in": "r²SCAN+U (U = 1 eV on V)", "starting_structure": "a calculated one from the Materials Project"}, "ground_state": {"method": "r²SCAN+U", "program": "our DFT code", "energy_above_hull_meV_per_atom": 0, "magnetic_order": "ferromagnetic", "kind_of_order_is_decided_in_this_method": false}, "notes_on_the_results": {"notes": ["The remaining notes are on the crystal's structure and ground state.", "The magnetic order is undecided, since the lowest states are too close to rank with confidence."]}, "run_times": {"this_property": ["Our DFT code, r²SCAN+U single point with Bader charges (36 atoms, 96 k-points, spin-polarised): 2.5 min on 16 vCPUs (AMD EPYC)."]}}